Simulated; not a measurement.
{"formula": "Cu5Cr2O10", "space_group": "P-1", "property": "electric field gradients and quadrupole couplings", "method": {"name": "r²SCAN+U (U = 3 eV on Cu and 1 eV on Cr)", "program": "dft", "known_error": "In our tests on 74 crystals, none a known magnet or with a U, 83 quadrupole couplings lay typically 10% from the measured ones, but small ones can be far off, and in four salts with nearly degenerate d orbitals Fe's Mössbauer splittings were mostly 1.6 to 3 times too large."}, "notes": ["The gradients are for atoms at rest. Vzz is the tensor's principal value of largest size. A coupling is the size of eQVzz/h, for the isotope's tabulated quadrupole moment Q (Stone, IAEA, INDC(NDS)-0833, 2021). A site's number counts its element's sites in the structure's order.", "The gradients are those of the magnetic state, whose order, uneven filling of the orbitals or slight distortion can give a site a gradient or an asymmetry that the structure's symmetry forbids. Where it makes a site's atoms differ, the largest is given. An NQR line leaves out the hyperfine field of that order, which would split it.", "The remaining notes are on the crystal's structure and ground state.", "In our tests on ten oxides and oxychlorides of divalent Cu, the gap in r²SCAN with a U missed measured ones by 0.4 eV on average, and was from 1.0 too narrow to 0.4 too wide.", "r²SCAN+U can choose the wrong magnetic order, or give one to a crystal that really has none."], "caution": "Some of these results are doubtful; see the notes after them.", "structure": {"cell": {"a": 5.253, "b": 5.305, "c": 7.805, "alpha": 89.86, "beta": 98.72, "gamma": 110.26}, "sites": [["Cu", "1a", 0, 0, 0], ["Cu", "2i", 0.2283, 0.1309, 0.6467], ["Cu", "2i", 0.4431, 0.7373, 0.9218], ["Cr", "2i", 0.1373, 0.4545, 0.287], ["O", "2i", 0.1265, 0.1748, 0.4029], ["O", "2i", 0.1721, 0.5072, 0.7382], ["O", "2i", 0.2269, 0.3837, 0.0904], ["O", "2i", 0.3004, 0.0325, 0.8856], ["O", "2i", 0.3815, 0.7315, 0.3665]], "relaxed_in": "r²SCAN+U (U = 3 eV on Cu and 1 eV on Cr)", "starting_structure": "a calculated one from the Open Quantum Materials Database"}, "values": {"sites": {"Cu1": {"Vzz_1e21_V_per_m2": -5.48, "asymmetry": 0.88, "Vzz_axis": "at 82° to its shortest bond (to O)", "isotope": "63Cu", "quadrupole_coupling_size_MHz": 29.2, "highest_NQR_line_MHz": 16.4}, "Cu2": {"Vzz_1e21_V_per_m2": -14.3, "asymmetry": 0.76, "Vzz_axis": "at 83° to its shortest bond (to O)", "isotope": "63Cu", "quadrupole_coupling_size_MHz": 76.0, "highest_NQR_line_MHz": 41.5}, "Cu3": {"Vzz_1e21_V_per_m2": -11.3, "asymmetry": 0.75, "Vzz_axis": "at 84° to its shortest bond (to O)", "isotope": "63Cu", "quadrupole_coupling_size_MHz": 60.2, "highest_NQR_line_MHz": 32.8}, "Cr": {"Vzz_1e21_V_per_m2": -7.27, "asymmetry": 0.5, "isotope": "53Cr", "quadrupole_coupling_size_MHz": 26.4, "highest_NQR_line_MHz": 13.7}, "O1": {"Vzz_1e21_V_per_m2": -4.98, "asymmetry": 0.51, "isotope": "17O", "quadrupole_coupling_size_MHz": 3.08, "highest_NQR_line_MHz": 0.883}, "O2": {"Vzz_1e21_V_per_m2": 3.17, "asymmetry": 0.65, "isotope": "17O", "quadrupole_coupling_size_MHz": 1.96, "highest_NQR_line_MHz": 0.55}, "O3": {"Vzz_1e21_V_per_m2": -4.4, "asymmetry": 0.64, "isotope": "17O", "quadrupole_coupling_size_MHz": 2.72, "highest_NQR_line_MHz": 0.765}, "O4": {"Vzz_1e21_V_per_m2": 3.49, "asymmetry": 0.82, "isotope": "17O", "quadrupole_coupling_size_MHz": 2.16, "highest_NQR_line_MHz": 0.589}, "O5": {"Vzz_1e21_V_per_m2": -4.28, "asymmetry": 0.75, "isotope": "17O", "quadrupole_coupling_size_MHz": 2.65, "highest_NQR_line_MHz": 0.729}}}, "ground_state": {"method": "r²SCAN+U", "program": "dft", "energy_above_hull_meV_per_atom": 71, "magnetic_order": "antiferromagnetic"}, "notes_on_the_results": {"notes": ["By Löwdin's projections, Cu1's d orbitals hold 9.33 electrons, and dxy + dx²−y² − (dxz + dyz)/2 − dz² is −0.53, with z along the axis of Vzz; Cu2's d orbitals hold 9.27 electrons, and dxy + dx²−y² − (dxz + dyz)/2 − dz² is −0.58, with z along the axis of Vzz; Cu3's d orbitals hold 9.34 electrons, and dxy + dx²−y² − (dxz + dyz)/2 − dz² is −0.53, with z along the axis of Vzz. These counts move charge from anions to cations, so they compare only between sites with like neighbours, and to about 0.03 electron. A positive imbalance makes Vzz more positive, but uneven p orbitals, which aren't counted, often outweigh it.", "Where the asymmetry is near 1, Vzz's sign and axis say little.", "The remaining notes are on the crystal's structure and ground state.", "The electrons with a U may settle in several states, and this is the lowest that a search found in this cell."]}, "run_times": {"this_property": ["r²SCAN+U single point with electric field gradients (34 atoms, 112 k-points, spin-polarised): 94 s on 16 vCPUs (AMD EPYC).", "r²SCAN+U single point (34 atoms, 112 k-points, spin-polarised): 79 s on 16 vCPUs (AMD EPYC).", "Together these used 46 vCPU-minutes."]}}